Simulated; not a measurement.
{"formula": "MnNiAs", "space_group": "P-62m", "property": "surface energy and work function", "of": {"face": "(1 0 -1 0)", "termination": "Mn, with As at 0.45 Å beneath it as cut"}, "method": {"name": "r²SCAN on a slab", "program": "dft", "known_error": "In our r²SCAN tests on four faces of Fe and Ni, work functions were 0.25 to 1.0 eV too low, and Fe's mean surface energy matched measurement; other magnets' are untested."}, "notes": ["The slab was started in the crystal's magnetic order, and no other was tried at the face.", "The surface stress is rough: in our test on one face of a metal, it went from 0.8 to 1.9 N/m with the mesh and the thickness.", "The moments are sizes, for each element's outermost atoms, however deep those lie. Each is within a sphere whose radius is about 0.4 of its atom's shortest bond, so a change in that bond at the face changes the value by that alone.", "The slab is bare and stoichiometric. A learned potential (PET-OMat) chose its cut and starting positions, from which r²SCAN relaxed it. A reconstruction may have been missed, and no other thickness was tried.", "The remaining notes are on the crystal's structure and ground state.", "A real form can lie above another if it is made at high pressure or temperature. DFT can also misrank two forms, as r²SCAN puts rutile above anatase, and hcp Co above bcc.", "r²SCAN can give a metal moments that are too large, or that the real one lacks, and can choose the wrong order.", "r²SCAN's large moments on Mn made several metals' volumes over 5% too large in our tests."], "caution": "The crystal's structure or ground state is in some doubt; see the notes after the results.", "values": {"surface_energy_J_per_m2": 1.23, "work_function_eV": 4.11, "tensile_surface_stress_averaged_over_directions_N_per_m": 1.9, "outer_atoms_move_out_from_slab_middle_A": {"Mn": -0.17}, "moment_within_spheres_of_topmost_atoms_μB": {"Mn": 4.04}, "their_moment_within_spheres_in_the_crystal_μB": {"Mn": 3.79}}, "structure": {"cell": {"a": 6.155, "c": 3.751}, "sites": [["Mn", "3f", 0.414, 0, 0], ["Ni", "3g", 0.7525, 0, 0.5], ["As", "1a", 0, 0, 0], ["As", "2d", "1/3", "2/3", 0.5]], "relaxed_in": "r²SCAN", "starting_structure": "a calculated one from the Materials Project", "slab": {"atoms": 18, "thickness_A": 10.6, "surface_cell": {"a": 3.75, "b": 6.17, "gamma": 90.0}}}, "ground_state": {"method": "r²SCAN", "program": "dft", "energy_above_hull_meV_per_atom": 18, "magnetic_order": "antiferromagnetic"}, "notes_on_the_results": {"notes": ["The cut breaks 17.3 Mn–As (2.64 Å), 17.3 Mn–Mn (3.20 to 3.21 Å), 17.3 Mn–Ni (2.80 Å) and 8.6 Ni–As (2.36 Å) bonds per nm², for the two new faces together.", "The remaining notes are on the crystal's structure and ground state.", "The crystal lies 18 meV per atom above another structure of this formula, one built by analogy with a form of MnNiSb, in space group F-43m.", "A non-collinear magnetic order, of which none was calculated, is likely to be lower.", "In its magnetic order, a distortion shifts atoms by up to 0.01 Å, which is averaged out in the structure that is given."]}, "run_times": {"this_property": ["The learned potential PET-OMat, first guess at the structure, which DFT may not use (18 atoms): 7 s on 4 vCPUs (AMD EPYC).", "The learned potential PET-OMat, screening and relaxations of candidate slabs, 3 runs (at most 96 atoms): from 27 s (1 face) to 2.4 min (9 faces) on 16 vCPUs, summing to 3.7 min.", "r²SCAN relaxation in a fixed cell (90 atoms, 16 k-points, spin-polarised, cell with vacuum, 6 steps): 9.2 min on 16 vCPUs (AMD EPYC).", "r²SCAN single point (90 atoms, 36 k-points, spin-polarised, cell with vacuum): 3.8 min on 32 vCPUs (AMD EPYC).", "r²SCAN single point (18 atoms, 1,008 k-points, spin-polarised): 3.5 min on 16 vCPUs (Intel Xeon 6975P-C).", "r²SCAN relaxation in a fixed cell, 2 runs (spin-polarised, cell with vacuum, 5 steps): 69 s (18 atoms, 60 k-points) and 2.3 min (54 atoms, 24 k-points) on 16 vCPUs (AMD EPYC).", "r²SCAN single point, 4 runs (spin-polarised): from 60 s (18 atoms, 135 k-points, cell with vacuum) to 3.7 min (54 atoms, 54 k-points, cell with vacuum) on 16 vCPUs (AMD EPYC), summing to 7.5 min.", "Together these used 9.4 vCPU-hours.", "These runs were for 3 cuts of its faces together."]}}